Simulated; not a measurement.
{"material": "Pm-3m ThTe(111) on P6₃/mmc Nb₄AlC₃(0001)", "family": "joints between two conductors", "design": {"substrate": "Nb4AlC3", "film": "ThTe", "fit": 1}, "method": "One abrupt interface between two stoichiometric slabs in vacuum, at 0 K, with the film strained to the substrate. Indices are on the axes of each space group's standard setting. Each crystal was relaxed beforehand in r²SCAN+rVV10 in VASP. The learned potential PET-MAD ranked its faces and endings, and with D3 chose the arrangement, and but for magnetic metals and some other magnets set the film's thinning and inner displacements and each slab's far face, which DFT holds as they are. r²SCAN+rVV10 in our DFT code (PAW, 480 eV, dipole correction) relaxed up to 6 Å on each side of the interface, and the same atoms of each slab alone, for up to three pairs of endings. The values are those of the pair with the highest work of separation less the cost of its two cuts, which is the potential's less what the bare slabs gain in DFT.", "check_against_measurements": {"summary": "The works were compared with published values for 30 pairs. The 6 pairs of solid elements, whose values rest on estimated surface energies, were 0.27 J/m² off (root mean square), but the 24 of a metal on a carbide, nitride or boride, mostly measured as liquid drops and then raised by 28% (the median by which the solid metals' calculated surface energies exceed their liquids' measured surface tensions), were 1.3 J/m² too high on average, and their differences hardly beat predicting none (1.15 against 1.26 J/m²). The work functions of 41 faces, nearly all of elements, were 0.31 eV off, and 0.11 eV too low on average. Works between other compounds, and the distance, are unchecked. About a fifth of the library was added after this comparison: most of its magnets, ordered alloys and semimetals, every crystal of over 24 atoms, and those with Pr, Nd or a noble gas.", "properties": {"work of separation": {"bar": "missed, with an error in a change of 1.18 J/m², against a bar of 0.45 and 1.44 for predicting no change", "least_change_taken_as_resolved": "1.45 J/m²"}, "contact potential": {"bar": "missed, with an error in a change of 0.41 eV, against a bar of 0.30 and 0.82 for predicting no change", "least_change_taken_as_resolved": "0.45 eV"}}}, "warnings": ["Nothing tests how far the two crystals would react in time, or whether this interface could be grown. Other faces, endings or oxygen contents can give very different values."], "substrate": {"formula": "Nb4AlC3", "space_group": "P6_3/mmc", "lattice_lengths_A": [3.135, 3.135, 24.262], "face": "(0001)", "cells_in_the_ending": 1, "outer_planes_before_relaxing": "Nb, C at 1.2 Å, Nb at 2.5 Å", "on_the_relaxed_bare_face": "each element's outermost atom lies at a depth of 0.0 Å for Nb, 1.1 Å for C and 9.8 Å for Al", "bare_work_function_eV": 4.59}, "film": {"formula": "ThTe", "space_group": "Pm-3m", "lattice_lengths_A": [3.852, 3.852, 3.852], "face": "(111)", "cells_in_the_ending": 1, "outer_planes_before_relaxing": "Th, Te at 1.1 Å, Th at 2.2 Å", "on_the_relaxed_bare_face": "each element's outermost atom lies at a depth of 0.0 Å for Th and 0.8 Å for Te", "note": "The lattice lengths are the unstrained crystal's, and the bare levels the strained film's.", "bare_work_function_eV": 2.82}, "fit": "1 cell of ThTe(111) on 3 of Nb₄AlC₃(0001), with [1-10] along [1-100], in 25.5 Å² and 36 atoms; the film is strained by −0.3% and −0.3% in the plane and +0.4% along its normal", "values": {"work_of_separation_J_per_m2": 2.61, "shortest_distance_across_A": 2.56, "contact_potential_eV": -1.78}, "standard_errors": {"work_of_separation_J_per_m2": 0.02, "contact_potential_eV": 0.15, "shortest_distance_across_A": 0.38}, "definitions": {"work_of_separation_J_per_m2": "The energy to part the interface into two relaxed slabs, with the film still strained.", "shortest_distance_across_A": "The shortest distance between an atom of the substrate and one of the film.", "contact_potential_eV": "The film's work function less the substrate's, on the bare faces that join.", "standard_errors": "Rough allowances for tied endings, a field in a slab, charge in r²SCAN's bands or a semimetal's gap on the k-mesh. They aren't statistical, and leave out the method's own error."}, "search": ["the learned potential PET-MAD, with D3's dispersion, relaxed 32 placings of 4 pairs of endings, and has a work of separation of 2.92 J/m² for this one", "Nb₄AlC₃ ends, before relaxing and in one cell of its face, in Nb, C at 1.2 Å, Nb at 2.5 Å", "ThTe ends, before relaxing and in one cell of its face, in Th, Te at 1.1 Å, Th at 2.2 Å"], "other_endings": ["in the same DFT with Nb₄AlC₃ ending in Al, Nb at 2.3 Å, which ranks 0.02 J/m² behind: contact potential −1.47 eV and work of separation 2.58 J/m², with a bare work function of 4.29 eV for Nb₄AlC₃ and Th–Al nearest across (its joined cell's furthest atom, of Al, moved 0.89 Å)", "in the same DFT with ThTe ending in Te, Th at 1.1 Å, Te at 2.2 Å, which ranks 0.17 J/m² behind: contact potential −0.55 eV and work of separation 2.44 J/m², with a bare work function of 4.04 eV for ThTe and Te–Nb nearest across (its joined cell's furthest atom, of Te, moved 0.20 Å)", "another pair of endings ties with the first, in this ranking or in the potential's alone, so its values could have come first"], "bonding": "shortest distance across 2.56 Å (Th–Nb, the film's atom first); contacts within 1.17 times their covalent radii and 0.7 Å of both atoms' shortest: Th–Nb 3.9 per nm² at 2.56 Å, Te–Nb 3.9 per nm² at 3.21 Å", "structure": {"cell_A": [[0.0, 5.43, 0.0], [-4.703, -2.715, 0.0], [0.0, 0.0, 38.4]], "symbols": "Al Nb C Nb C Nb C Nb Al Nb C Nb C Nb C Nb Al Nb C Nb C Nb C Nb Te Th Te Th Te Th Te Th Te Th Te Th", "substrate_atoms": 24, "positions_from_the_learned_potential_A": [[-1.56, 0.9, 7.11], [-3.14, 0.0, 9.31], [-3.14, 1.81, 10.49], [-1.57, 0.91, 11.79], [-3.14, -0.0, 13.14], [-3.14, 1.83, 14.45], [-1.63, 0.95, 15.78], [-3.14, 0.0, 16.98], [-3.13, 3.62, 7.11], [-0.0, 0.0, 9.31], [-0.0, 1.81, 10.49], [-3.14, -1.81, 11.79], [-0.0, 0.0, 13.11], [-0.01, 1.8, 14.45], [-3.07, -1.77, 15.78], [-0.0, 0.0, 16.75], [-4.7, 0.9, 7.11], [-1.57, 2.72, 9.31], [-1.57, -0.91, 10.49], [-0.0, 3.62, 11.79], [-1.57, 2.72, 13.13], [-1.55, 4.53, 14.45], [-0.0, 3.55, 15.78], [-1.57, 2.72, 17.06], [-3.15, 0.03, 31.29], [-1.58, 2.74, 30.16], [-0.01, 0.03, 29.02], [-3.15, 0.03, 28.01], [-1.58, 2.74, 26.9], [-0.01, 0.03, 25.78], [-3.14, 0.03, 24.67], [-1.58, 2.74, 23.52], [-0.01, 0.02, 22.53], [-3.14, 0.02, 21.36], [-1.58, 2.74, 20.11], [-0.01, 0.03, 19.38]], "relaxed_positions_A": [[-1.56, 0.9, 7.11], [-3.14, 0.0, 9.31], [-3.14, 1.81, 10.49], [-1.57, 0.91, 11.79], [-3.14, 0.0, 13.12], [-3.13, 1.82, 14.46], [-1.61, 0.94, 15.76], [-3.14, -0.0, 16.93], [-3.13, 3.62, 7.11], [-0.0, 0.0, 9.31], [-0.0, 1.81, 10.49], [-3.14, -1.81, 11.79], [-0.0, 0.0, 13.11], [-0.0, 1.81, 14.46], [-3.09, -1.79, 15.76], [0.0, 0.0, 16.81], [-4.7, 0.9, 7.11], [-1.57, 2.72, 9.31], [-1.57, -0.91, 10.49], [-0.0, 3.62, 11.79], [-1.57, 2.72, 13.12], [-1.56, 4.52, 14.46], [-0.01, 3.57, 15.76], [-1.57, 2.71, 16.99], [-3.15, 0.01, 31.41], [-1.58, 2.72, 30.28], [-0.01, 0.01, 29.14], [-3.15, 0.01, 28.12], [-1.58, 2.72, 27.01], [-0.01, 0.01, 25.89], [-3.14, 0.01, 24.78], [-1.57, 2.73, 23.6], [-0.0, 0.02, 22.59], [-3.14, 0.01, 21.43], [-1.58, 2.72, 20.2], [-0.01, 0.01, 19.37]], "largest_force_eV_per_A": 0.028}, "run_times": ["structure search with the learned potential PET-MAD and D3 (36 atoms): 72 s on 16 vCPUs (AMD EPYC).", "r²SCAN+rVV10 relaxation of a slab in our DFT code, 7 runs (12 to 36 atoms): 40 to 163 s each on 16 vCPUs (AMD EPYC, Intel Xeon).", "r²SCAN+rVV10 single point of a slab in our DFT code, 7 runs (12 to 36 atoms): 20 to 130 s each on 16 vCPUs (AMD EPYC, Intel Xeon)."]}